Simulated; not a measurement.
{"formula": "SrLa8Co4", "space_group": "I4/m", "property": "Bader charges", "method": {"name": "r²SCAN, with Bader's analysis of the density", "program": "our DFT code", "known_error": "In our tests on over 100 crystals, our DFT code's and VASP's mean charges of an element differed by 0.01 e in the median, and by about 0.3 e at most, in perchlorates, where our DFT code's match a calculation with all the electrons."}, "notes": ["Sites are numbered by element in the order of the structure's list, and are given only where an element's atoms differ by 0.05 e or more.", "A Bader charge is not an oxidation state: in a salt it's usually smaller, and in an alloy it also counts how the atoms share the space.", "Our own script averages the atoms' charges, and gives any maximum of the density on a bond between two like atoms of a non-metal or metalloid to those atoms.", "Electrons between the atoms, as in an electride, count as an atom's unless the density has a maximum there.", "The remaining notes are on the crystal's structure and ground state.", "r²SCAN puts the magnetic metals Cr, Fe and Co too low in energy beside many of their compounds, so one that has been made can seem unstable, most of all where that element is among its competing phases."], "structure": {"cell": {"a": 13.932, "c": 4.272}, "sites": [["Sr", "2a", 0, 0, 0], ["La", "8h", 0.0423, 0.3361, 0], ["La", "8h", 0.3003, 0.349, 0], ["Co", "8h", 0.1476, 0.6702, 0]], "relaxed_in": "r²SCAN", "starting_structure": "a calculated one from the Alexandria database"}, "values": {"mean_charges_e": {"Sr": 0.58, "La": 0.73, "Co": -1.6}, "charges_of_unlike_sites_e": {"La1": 0.82, "La2": 0.63}, "mean_basin_volumes_Å3": {"Sr": 38.3, "La": 33.7, "Co": 26.8}}, "ground_state": {"method": "r²SCAN", "program": "our DFT code", "energy_above_hull_meV_per_atom": 86, "magnetic_order": "none"}, "run_times": {"this_property": ["Our DFT code, r²SCAN single point with Bader charges (13 atoms, 324 k-points): 23 s on 16 vCPUs (AMD EPYC)."]}}